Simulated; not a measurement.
{"formula": "BaZnF4", "space_group": "Cmc2_1", "property": "relaxed structure and ground state", "method": {"name": "AM05", "program": "VASP 6.6.1", "in_general": "The crystal is relaxed with density functional theory in VASP, a plane-wave PAW code, using AM05, a GGA functional, with spin. DFT starts from a learned potential's guess (PET-MAD or PET-OMat) where that lies near the starting structure, and from the starting structure too where the guess goes far. A few collinear magnetic orders are tried wherever a moment survives, and the relaxation keeps the starting symmetry unless such an order lowers it. All this is at 0 K, for perfectly ordered crystals, without zero-point energy, spin–orbit coupling, a Hubbard U or long-range dispersion forces. VASP gives the energies, forces and stresses, and our own optimiser moves the atoms and the cell, with the stress corrected for the finite cutoff."}, "structure": {"cell": {"a": 4.177, "b": 14.736, "c": 5.882}, "sites": [["Ba", "4a", 0, 0.1501, 0], ["Zn", "4a", 0, 0.4147, 0.0451], ["F", "4a", 0, 0.0782, 0.5673], ["F", "4a", 0, 0.3017, 0.2389], ["F", "4a", 0, 0.3359, 0.7719], ["F", "4a", 0, 0.4686, 0.3783]], "relaxed_in": "AM05", "starting_structure": "a measured one from the Crystallography Open Database", "before_relaxation": {"space_group": "Cmc2_1", "cell": {"a": 4.204, "b": 14.573, "c": 5.848}, "sites": [["Ba", "4a", 0, 0.1474, 0], ["Zn", "4a", 0, 0.413, 0.037], ["F", "4a", 0, 0.0807, 0.5455], ["F", "4a", 0, 0.3022, 0.2374], ["F", "4a", 0, 0.3336, 0.7662], ["F", "4a", 0, 0.4712, 0.3626]]}}, "values": {"volume_Å3_per_atom": 15.08, "density_g_per_cm3": 5.11, "band_gap_eV": 4.69, "least_direct_gap_eV": 4.79, "magnetic_order": "none"}, "measured": ["Measured at 290 K: a = 4.204 Å, b = 14.573 Å and c = 5.848 Å (Posse et al., Acta Crystallographica B, 2009; COD 2104455). The relaxed volume is 1.1% larger. In the measured cell, the relaxed fractional coordinates put every atom within 0.09 Å of its measured place."], "notes_on_the_results": {"notes": ["Relaxed BaZnF₄: space group Cmc2_1, 12 atoms in the primitive cell, 15.08 Å³ per atom, 5.11 g/cm³", "Neighbours: Ba has 11 F at 2.64 to 3.50 Å [2 more F at 4.06 Å]. Zn has 6 F at 1.98 to 2.11 Å [ZnF₆ octahedron, angles 78 to 98°]. F1 has 2 Zn at 2.10 Å (171° apart) and 3 Ba (1 at 2.76, 1 at 3.39 and 1 at 3.50 Å). F2 has 1 Zn at 2.02 Å and 3 Ba (1 at 2.64 and 2 at 2.69 Å). F3 has 1 Zn at 1.98 Å and 3 Ba (2 at 2.64 and 1 at 3.05 Å). F4 has 2 Zn at 1.98 and 2.11 Å (142° apart) and 2 Ba at 2.82 Å. The shortest Ba–Zn distance is 3.53 Å and Zn–Zn 3.87 Å.", "Elemental F couldn't be calculated in AM05, so there is no formation energy.", "Magnetism: no moments survive from a start with parallel spins.", "Band gap (AM05): 4.69 eV, indirect, from the zone-boundary point k = (0.5, 0.5, 0) to Γ. The least direct gap is 4.79 eV, at Γ. Here k is in the reciprocal axes of the conventional cell."]}, "run_times": {"this_calculation": ["VASP, AM05 single point, 2 runs (12 atoms): 43 s (36 k-points, spin-polarised, light settings) and 56 s (135 k-points) on 16 vCPUs.", "The learned potential PET-OMat, finite-difference Hessian to precondition DFT's relaxation (12 atoms): 11 s on 4 vCPUs (Intel Xeon).", "VASP, AM05 relaxation (12 atoms, 36 k-points, 4 steps): 2.4 min on 16 vCPUs (AMD EPYC).", "VASP, AM05 single point with band energies (12 atoms, 48 k-points, bands at 105 k-points): 82 s on 16 vCPUs (Intel Xeon).", "Together these used 87 vCPU-minutes."]}}